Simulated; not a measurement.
{"formula": "MgZnS2", "space_group": "I-42d", "property": "infrared spectrum", "method": {"name": "r²SCAN, from the harmonic vibrations at Γ and the Born charges", "program": "dft", "known_error": "In our tests of r²SCAN on 200 measured infrared and Raman lines of 41 crystals, half of the frequencies were within 1.6% and nine in ten within 7%, soft ones worst, but no intensity was compared with a measurement."}, "notes": ["By symmetry, the optical modes are A1 + 3B1, seen in Raman spectra alone; 3B2 + 6E, seen in both Raman and infrared spectra; and 2A2, seen in neither.", "Only a few kinds of bond are examined in naming a mode's motion, so it may also stretch others.", "The lines are at their harmonic, transverse frequencies. Stability away from Γ wasn't calculated. Intensities are areas, averaged over directions and for a mole of the formula as it's written. A relative one has the largest as 100, and is null where symmetry forbids the line. Brackets give the direction of the field that is absorbed. Only the main shares of the kinetic energy are given.", "The remaining notes are on the crystal's structure and ground state.", "The gap in r²SCAN is typically 20 to 30% too narrow, by our tests."], "caution": "Some of these results are doubtful; see the notes after them.", "values": {"infrared_active_lines": 9, "strongest_line_cm-1": 291, "its_intensity_km_per_mol": 289, "total_intensity_km_per_mol": 1318, "highest_polar_longitudinal_frequency_cm-1": 408, "lines": [{"frequency_cm-1": 103, "symmetry": "E (⊥ c)", "relative_intensity": 0, "raman_active": true, "kinetic_energy": "Zn 70%, S 20%"}, {"frequency_cm-1": 123, "symmetry": "B1", "relative_intensity": null, "raman_active": true, "kinetic_energy": "Zn 68%, S 17%, Mg 15%"}, {"frequency_cm-1": 125, "symmetry": "B2 (∥ c)", "relative_intensity": 2, "raman_active": true, "kinetic_energy": "Zn 39%, Mg 33%, S 29%"}, {"frequency_cm-1": 146, "symmetry": "E (⊥ c)", "relative_intensity": 2, "raman_active": true, "kinetic_energy": "S 43%, Mg 34%, Zn 23%"}, {"frequency_cm-1": 229, "symmetry": "E (⊥ c)", "relative_intensity": 23, "raman_active": true, "kinetic_energy": "Zn 48%, S 29%, Mg 23%", "motion": "stretches Zn–S"}, {"frequency_cm-1": 266, "symmetry": "B1", "relative_intensity": null, "raman_active": true, "kinetic_energy": "S 34%, Mg 34%, Zn 32%", "motion": "stretches Zn–S"}, {"frequency_cm-1": 282, "symmetry": "A2", "relative_intensity": null, "raman_active": false, "kinetic_energy": "S 100%"}, {"frequency_cm-1": 288, "symmetry": "A1", "relative_intensity": null, "raman_active": true, "kinetic_energy": "S 100%"}, {"frequency_cm-1": 289, "symmetry": "E (⊥ c)", "relative_intensity": 90, "raman_active": true, "kinetic_energy": "S 79%, Zn 16%", "motion": "stretches Zn–S"}, {"frequency_cm-1": 291, "symmetry": "B2 (∥ c)", "relative_intensity": 100, "raman_active": true, "kinetic_energy": "S 72%, Zn 19%", "motion": "stretches Zn–S"}, {"frequency_cm-1": 310, "symmetry": "A2", "relative_intensity": null, "raman_active": false, "kinetic_energy": "S 100%", "motion": "stretches Zn–S"}, {"frequency_cm-1": 336, "symmetry": "E (⊥ c)", "relative_intensity": 98, "raman_active": true, "kinetic_energy": "Mg 57%, S 42%", "motion": "stretches Mg–S"}, {"frequency_cm-1": 347, "symmetry": "E (⊥ c)", "relative_intensity": 94, "raman_active": true, "kinetic_energy": "Mg 55%, S 45%", "motion": "stretches Mg–S"}, {"frequency_cm-1": 351, "symmetry": "B2 (∥ c)", "relative_intensity": 47, "raman_active": true, "kinetic_energy": "S 57%, Mg 42%", "motion": "stretches Mg–S"}, {"frequency_cm-1": 356, "symmetry": "B1", "relative_intensity": null, "raman_active": true, "kinetic_energy": "Mg 51%, S 49%", "motion": "stretches Mg–S"}]}, "structure": {"cell": {"a": 5.538, "c": 11.008}, "sites": [["Mg", "4a", 0, 0, 0], ["Zn", "4b", 0, 0, 0.5], ["S", "8d", 0.2652, 0.25, 0.125]], "relaxed_in": "r²SCAN", "starting_structure": "a calculated one from the Alexandria database"}, "ground_state": {"method": "r²SCAN", "program": "dft", "energy_above_hull_meV_per_atom": 27, "magnetic_order": "none"}, "notes_on_the_results": {"notes": ["The second strongest line, at 336 cm⁻¹, is 98% as strong as the strongest, so a small error could make them change places.", "The Born charges, as means over directions and each element's atoms, are 1.93 for Mg, 1.96 for Zn and −1.95 for S."]}, "run_times": {"this_property": ["r²SCAN DFPT Γ-point phonons, permittivity and Born charges with their ground state (8 atoms, 75 k-points, further k-points of its own for the field's response): 22 s on 16 vCPUs (Intel Xeon)."]}}